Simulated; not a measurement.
{"property": "migration barrier of a dopant or an impurity", "host": "Ga2O3", "host_structure": "β-phase", "guest": "Zn", "defect": "interstitial Zn", "charge": 2, "unpaired_electrons": 0, "choice_of_charge": "A rough first look in r²SCAN tried the charges +2 and 0. This one was taken as the lowest of those over part of the gap. It needn't be the stable one at a given Fermi level.", "definition": "The highest point of the lowest path that was found on which the guest can travel without end in at least one direction, counted from the defect's lowest form (a form is a relaxed local minimum), at a fixed charge and spin. As for diffusion in equilibrium, the path needn't pass through that form, though a guest that starts there has to get out of it first. The guest may take a host atom's site while that atom stays beside it (within 3.3 Å for the lowest form, unless the path has a lower one, and about 4.5 Å on the way, or 0.3 Å more in the larger cell). It leaves out the energy to form the defect, and any trapping at others.", "method": "Plane-wave PAW DFT in our DFT code, on the host's r²SCAN lattice, with the supercell fixed and all atoms free. Forms were relaxed from many starts and joined by climbing-image elastic bands, in r²SCAN at 420 eV, in 90 sites with one mean-value k-point. The search then went on from its low forms and hops in 240 sites with one mean-value k-point. In all it took 126 relaxations and 91 bands in r²SCAN. r²SCAN's barrier is from single points on the deciding structures, at 520 eV with 2×2×2 k-points. HSE06's adds to each of those the change from r²SCAN to HSE06 in the 90-site cell, where both relaxed the forms and the bands. HSE06 had no search of its own. The barrier has no spin polarisation. Single points at 420 eV, with the searches' k-points, then tested the lowest form and the highest saddle against r²SCAN's triplet and, if that lay under 2.5 eV above, against a start with opposite spins. Warnings about magnetism can come from those. A charged cell has a uniform background, and no correction, which would nearly cancel in a barrier. There is no zero-point, thermal, spin–orbit or added dispersion term.", "known_errors": "Against measured barriers of interstitials, r²SCAN missed 13 in covalent semiconductors, mostly silicon, by 0.11 eV on average (at worst 0.75 too low); 5 of H, Li and He in TiO₂, SnO₂ and In₂O₃ by 0.42 eV on average (at worst 1.15 too low); and 10 loosely measured ones, most in nitrides, by 0.43 eV on average (at worst 1.15 too low). HSE06 did about as well. None was of a halogen or in HfO₂, ZrO₂ or Al₂O₃, and a measured barrier can include trapping or be along a harder direction. The search can miss a lower form or path. A second one, with other random starts and twice the effort, moved 3 of 97 barriers by over 0.1 eV. VASP, on the same structures, came within 0.02 eV of 18 r²SCAN barriers of closed-shell defects in hosts with a gap, on average, and 0.11 at worst.", "migration_barrier_eV": {"r2SCAN": 0.55, "HSE06": 0.66}, "r2SCAN_barrier_is_for_travel": "along [0 1 0]", "directions": {"about": "These are r²SCAN's as relaxed, and those by extent count from form A. Directions and planes are in the conventional cell, and stand for their equivalents, which together may span more dimensions than one path does. All but the lowest had a lighter search, and so are upper bounds.", "r2SCAN_barriers_by_extent_of_travel_eV": {"along [0 1 0]": 0.55, "within the (2 0 -1) plane": 1.29, "in all three dimensions": 1.44}}, "path": {"about": "Structures and energies here are r²SCAN's as relaxed, before the final single points, and energies count from form A. A letter stands for all of a form's copies by symmetry, and a hop may be taken either way. Up to five of the lowest forms are listed, with those on the path. Other atoms than those named may lie well off their sites.", "forms": {"A": {"r2SCAN_energy_eV": 0.0, "is": "Zn between the sites. Nearest to the guest are 4 O at 1.85 to 1.99 Å."}, "B": {"r2SCAN_energy_eV": 0.06, "is": "Zn between the sites, with a displaced Ga atom 2.7 Å from it. Nearest to the guest are 3 O at 1.83 to 1.92 Å and 1 O at 2.21 Å."}, "C": {"r2SCAN_energy_eV": 0.1, "is": "Zn 0.9 Å from a site of Ga, with a displaced Ga atom 2.6 Å from it. Nearest to the guest are 3 O at 1.85 to 1.92 Å."}, "D": {"r2SCAN_energy_eV": 0.19, "is": "Zn between the sites. Nearest to the guest are 4 O at 1.79 to 2.03 Å."}, "E": {"r2SCAN_energy_eV": 0.22, "is": "Zn between the sites. Nearest to the guest are 4 O at 1.84 to 2.09 Å."}}, "hops": [{"hop": 1, "between": ["E", "A"], "largest_moves": "Ga by 1.0 Å and Zn by 0.4 Å", "r2SCAN_energies_along_it_eV": [0.22, 0.35, 0.24, 0.06, 0.0]}, {"hop": 2, "between": ["E", "E"], "largest_moves": "Zn by 1.7 Å", "r2SCAN_energies_along_it_eV": [0.22, 0.34, 0.55, 0.35, 0.22], "is_the_highest": true}], "a_sequence_of_hops_that_repeats": [1, 2, 1], "at_the_highest_saddle": "Nearest to the guest are 2 O at 1.79 Å."}, "r2SCAN_as_relaxed_by_sites_in_the_supercell_eV": {"90": 0.59, "240": 0.55, "90, for the larger cell's form and saddle": 0.59}, "structures": {"about": "The cells are the host's r²SCAN ones. The atoms are those within 4.5 Å of the guest, in Å from it, as r²SCAN relaxed them. The saddle needn't lie beside the lowest form.", "space_group": "C2/m (12)", "conventional_cell_ang": [[12.255, 0.0, 0.0], [0.0, 3.039, 0.0], [-1.386, 0.0, 5.64]], "supercell_ang": [[13.641, 0.0, -5.64], [-2.772, 9.117, 11.281], [-2.772, -9.117, 11.281]], "lowest_form": ["Zn 0.00 0.00 0.00", "O -1.29 0.00 1.32", "O -0.05 0.00 -1.90", "O 1.34 1.47 0.07", "O 1.34 -1.47 0.07", "Ga 1.96 0.00 -1.47", "Ga -2.66 0.00 0.07", "Ga 1.84 -1.53 1.87", "Ga 1.84 1.53 1.87", "O -2.62 -1.55 -0.84", "O -2.62 1.56 -0.84", "Ga -1.48 1.57 2.57", "Ga -1.48 -1.57 2.57", "Ga -1.56 -3.02 -0.50", "Ga -1.56 3.02 -0.50", "O -1.13 2.99 1.29", "O -1.13 -2.99 1.29", "O 0.44 1.49 3.11", "O 0.44 -1.49 3.11", "O -0.20 3.00 -1.78", "O -0.20 -3.00 -1.78", "O 2.81 0.00 2.13", "Ga -0.07 1.50 -3.22", "Ga -0.07 -1.50 -3.22", "O 1.92 1.58 -2.56", "O 1.92 -1.58 -2.56", "Ga 1.67 3.06 -1.12", "Ga 1.67 -3.06 -1.12", "O 3.66 0.00 -0.76", "O -1.63 0.00 3.86", "O -3.38 -1.48 2.06", "O -3.38 1.48 2.06", "O -1.97 1.52 -3.53", "O -1.97 -1.52 -3.53", "O 0.32 0.00 -4.39"], "highest_saddle": ["Zn 0.00 0.00 0.00", "O 1.51 -0.81 -0.50", "O -1.50 0.81 0.52", "O -0.36 0.69 -2.34", "O 0.36 -0.68 2.36", "O -1.21 -2.15 0.60", "O 1.22 2.16 -0.59", "Ga -1.98 0.82 -1.39", "Ga 1.98 -0.81 1.41", "Ga 1.75 0.80 -1.91", "Ga -1.74 -0.79 1.92", "Ga -1.72 -2.28 -1.17", "Ga 1.73 2.29 1.19", "O -2.76 -0.80 -1.48", "O 2.76 0.80 1.50", "O -0.31 -2.23 -2.39", "O 0.31 2.24 2.41", "Ga 1.62 -2.34 -1.80", "Ga -1.61 2.35 1.81", "O 1.75 -0.74 -3.14", "O -1.74 0.75 3.15", "Ga -0.19 -0.77 -3.83", "O -3.55 -0.76 1.45", "O 3.56 0.77 -1.43", "Ga 0.20 0.77 3.84", "O -2.77 2.41 -1.49", "O 2.77 -2.40 1.50", "O 1.21 -3.80 -0.61", "O -1.21 3.81 0.62", "O 1.73 2.27 -3.18", "O -1.72 -2.26 3.20", "Ga 1.67 -3.83 1.16", "Ga -1.66 3.84 -1.14", "O 3.50 -2.30 -1.44", "O -3.50 2.30 1.46", "Ga -1.55 -3.78 1.77", "Ga 1.55 3.79 -1.75", "O -0.32 3.75 -2.44", "O 0.33 -3.75 2.45"]}, "warnings_in_any_run_including_those_set_aside": {"cutoff_below_recommended": "The cutoff of 420 eV is below the recommended 500 eV.", "neb_end_point": "The last end point is at least 0.392 eV higher than another geometry on the same side of the energy maximum, so the barrier from this end point is underestimated.", "lost_moment": "An atom or the cell lost its initial magnetic moment."}, "run_times": ["a first look at one charge, with several r²SCAN relaxations side by side, in our DFT code (91 atoms): 172 s on 16 vCPUs (AMD EPYC).", "a stretch of the search, which is many r²SCAN relaxations and elastic bands, in our DFT code, 3 runs (91 to 241 atoms): 711 to 6,242 s each on 16 vCPUs (AMD EPYC).", "r²SCAN single point, in our DFT code, 2 runs (91 atoms): 20 to 21 s each on 16 vCPUs (AMD EPYC).", "r²SCAN single point, at the higher cutoff and on the finer mesh, in our DFT code, 4 runs (241 atoms): 223 to 295 s each on 16 vCPUs (AMD EPYC).", "relaxations in r²SCAN and then in HSE06, in our DFT code, 3 runs (91 atoms): 72 to 85 s each on 16 vCPUs (AMD EPYC).", "elastic bands in r²SCAN and then in HSE06, with their ends' relaxations, in our DFT code (91 atoms): 272 s on 16 vCPUs (AMD EPYC).", "HSE06 single point, in our DFT code (91 atoms): 57 s on 16 vCPUs (AMD EPYC).", "r²SCAN single points that test a closed shell against spin-polarised states, in our DFT code, 3 runs (91 to 241 atoms): 44 to 296 s each on 16 vCPUs (AMD EPYC)."]}